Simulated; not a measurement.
{"formula": "Ca2Pd5Pt5", "space_group": "Pmmm", "property": "plasma frequency and Fermi velocity", "method": {"name": "r²SCAN", "program": "The DFT code and BoltzTraP2 26.3.1", "known_error": "In our tests on 28 metals, its plasma frequencies missed the measured ones by 13% in the median and were mostly too high, most of all in the magnets Fe and FeSn, at 1.7 and 2.6 times the measured."}, "notes": ["BoltzTraP2 interpolated the bands from 2820 irreducible k-points. The sums over the Fermi surface are at 300 K, without spin–orbit coupling. The plasma frequency is Drude's, unscreened. All electrons are taken to have one mean free path λ, which isn't calculated. Correlations that make electrons heavier are left out."], "structure": {"cell": {"a": 4.418, "b": 5.31, "c": 9.194}, "sites": [["Ca", "1a", 0, 0, 0], ["Ca", "1g", 0, 0.5, 0.5], ["Pd", "1d", 0.5, 0, 0.5], ["Pd", "2q", 0, 0, 0.3317], ["Pd", "2r", 0, 0.5, 0.1673], ["Pt", "1f", 0.5, 0.5, 0], ["Pt", "4v", 0.5, 0.2489, 0.2486]], "relaxed_in": "r²SCAN", "starting_structure": "a calculated one from the Alexandria database"}, "values": {"plasma_frequency_eV": 4.54, "rms_fermi_velocity_1e5_m_per_s": 4.72, "resistivity_times_mean_free_path_1e-16_ohm_m2": 12.2, "lowest_plasma_frequency_eV": 3.88, "highest_plasma_frequency_eV": 5.01, "resistivity_times_mean_free_path_along_best_axis_1e-16_ohm_m2": 8.82, "resistivity_times_mean_free_path_along_worst_axis_1e-16_ohm_m2": 17.8}, "ground_state": {"method": "r²SCAN", "program": "dft", "energy_above_hull_meV_per_atom": 30, "magnetic_order": "none"}, "notes_on_the_results": {"notes": ["The plasma frequency is 5.01 eV along a, 4.66 along b and 3.88 along c, with a root mean square of 4.54. On their own k-mesh, these sums have 0.64 states per eV and atom at the Fermi level.", "The resistivity times λ is 8.82 × 10⁻¹⁶ Ω m² along a, 13.0 along b and 17.8 along c, with a harmonic mean of 12.2."]}, "run_times": {"this_property": ["r²SCAN single point with band energies, 13 runs (12 atoms, 210 k-points): from 14 s (bands at 416 k-points) to 75 s (bands at 320 k-points) on 16 vCPUs, summing to 7.2 min.", "BoltzTraP2, band interpolation and Boltzmann transport, 5 runs (12 atoms): from 7 s (8 bands, 72 irreducible k-points) to 75 s (9 bands, 2,820 irreducible k-points) on 4 vCPUs (AMD EPYC), summing to 1.9 min.", "Together these used 2.1 vCPU-hours."]}}